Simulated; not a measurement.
{"formula": "HfTi2Se4", "space_group": "C2/m", "property": "magnetic ground state among collinear orders", "method": {"name": "r²SCAN", "program": "dft", "known_error": "On metals with no moment on V to Ni or in an f shell in our tests, it told rightly whether a magnet has a net moment or is an antiferromagnet in 4 of 7, gave moments to 7 of 18 that have no magnetic order, and made weak magnets' moments several times too large. Its competing phases and elements may have used any of our builds. Put on one zero, their energies agreed within 0.13 meV per atom in nine of ten, but about one magnetic run in fifty ended in another state."}, "notes": ["The moments are spins alone, and a site's is that within a sphere whose radius is about 0.4 of its atom's shortest bond.", "The values with spin–orbit coupling rest on a further run, with no atom moved and the spins started along c. All the others leave it out.", "Without a U, r²SCAN can turn an insulating sulfide or selenide with moments into a metal, as r²SCAN did GaV₄S₈ in our tests, though most such metals had no gap in HSE06 either.", "r²SCAN can give a metal moments that are too large, or that the real one lacks, and can choose the wrong order."], "caution": "Some of these results are doubtful; see the notes after them.", "structure": {"cell": {"a": 13.851, "b": 3.674, "c": 6.542, "beta": 117.47}, "sites": [["Hf", "2a", 0, 0, 0], ["Ti", "4i", 0.2533, 0, 0.3032], ["Se", "4i", 0.1133, 0, 0.4552], ["Se", "4i", 0.3631, 0, 0.0259]], "relaxed_in": "r²SCAN", "starting_structure": "a calculated one from the Alexandria database"}, "values": {"magnetic_order": "antiferromagnetic", "kind_of_order_is_decided_in_this_method": true, "net_moment_μB_per_formula_unit": 0.0, "site_moments_μB": {"Ti": [0.88, -0.88]}, "with_spin_orbit": {"sizes_of_spin_moments_μB": {"Ti": 0.88}}, "without_it_on_the_same_k_points": {"sizes_of_spin_moments_μB": {"Ti": 0.88}}, "list_of_orders": [{"order": "parallel spins (0.6 μB on Ti)", "energy_meV_per_magnetic_atom": 0}, {"order": "spins opposed in 1/4 of the Ti–Ti pairs at 3.22 Å, 1/4 at 4.32 Å and half at 6.09 Å (0.7 μB on Ti)", "energy_meV_per_magnetic_atom": 5.3}, {"order": "spins opposed in half of the Ti–Ti pairs at 3.22 Å, half at 4.32 Å and 1/3 at 6.09 Å", "energy_meV_per_magnetic_atom": 6.5}, {"order": "the ground state's order (spins opposed in half of the Ti–Ti pairs at 3.22 Å, half at 4.32 Å and 2/3 at 6.09 Å)", "energy_meV_per_magnetic_atom": 6.9}, {"order": "spins opposed in all of the Ti–Ti pairs at 3.22 Å, none at 4.32 Å and all at 6.09 Å (0.5 μB on Ti)", "energy_meV_per_magnetic_atom": 29}]}, "ground_state": {"method": "r²SCAN", "program": "dft", "energy_above_hull_meV_per_atom": 40}, "notes_on_the_results": {"notes": ["By their coarse meshes of k-points, the list's energies can be several meV off.", "Spins are opposed in half of the Ti–Ti pairs at 3.20 Å and in all at 3.67 Å. The spins form alternating (111) layers, 2.8 Å apart.", "This is the lowest state found from 14 collinear starts. The list's distances and energies, per Ti, are from rougher runs with fewer k-points, on the structure relaxed from parallel spins. With the two compared states relaxed and with the full k-points, this state lies 4.3 meV per Ti below parallel spins. The list leaves out further states, from +8.9 up.", "In its magnetic order, a distortion strains the crystal by up to 0.7% and shifts atoms by up to 0.07 Å, which is averaged out in the structure that is given."]}}